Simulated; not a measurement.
{"material": "amorphous Hf₈₂Mg₁₃La₅ oxide", "family": "amorphous high-κ oxides", "design": {"base": "Hf", "second": "La", "second_percent": 5, "third": "Mg", "third_percent": 13, "fourth": null, "fourth_percent": 0, "nitrogen": 0}, "nominal_atomic_percent": {"Hf": 28.82, "La": 1.76, "Mg": 4.57, "O": 64.85}, "method": "The learned potential PET-MAD-S 1.6 cooled 6 melts of about 101 atoms (starting temperature 4200 to 4500 K) at 93 to 98 K/ps, with its pressure corrected to DFT's, to 45% of their starting temperature, and then to 300 K in a few ps. r²SCAN+rVV10 then relaxed each glass's atoms and volume at 0 K. Springs kept the hot anions from pairing. So fast a quench leaves more disorder than a real glass has, and the composition may really crystallise or unmix. VASP then calculated the cells in r²SCAN+rVV10 at one k-point, without spin. A cell counts as relaxed if no force is over 0.15 eV/Å. A learned potential proposes how the ions follow a strain or a field, and directions in which it slides are pinned. That can leave one cell's modulus a fifth too high. The moduli are Voigt's averages, an upper bound. Neighbours are counted within 1.32 times the cation's usual distance to its three nearest anions, and their means are over the cations. The mean bond length averages each kind of bond's median. The formation energy is from the elements' crystals and molecules, whose runs had their own cutoff and k-meshes, with no correction. The electrons' responses are plain r²SCAN's. The spectrum is of independent electrons on a finer mesh, with the empty bands raised by HSE06's shift. Tauc's line is fitted where α is 30,000 to 200,000 per cm, and no gap is given where it ends well below the cells' lowest transitions. The index is at 633 nm, from ε∞ in a finite field, with that spectrum's dispersion.", "check_against_measurements": {"summary": "Against measurements on dense films and bulk glasses of oxides and oxynitrides, this method's mean error, and its root-mean-square error in a change, were: density 1% low and 5% (45 cases); Young's modulus 18% low and 21% (29 cases); index 1% high and 3% (34 cases); dielectric constant κ 3% low and 37% (76 cases); Tauc gap 13% low and 23% (31 cases, and 1 with no value). Over amorphous materials of all sorts, they were 1% high and 2% for 50 bond lengths, and 1% high and 13% for 53 coordination numbers. No formation energy or thermal conductivity was compared.", "properties": {"density": {"bar": "met", "least_change_taken_as_resolved": "12%"}, "Young's modulus": {"bar": "missed, with an error in a change of 21% (23% among films), against a bar of 11% and 64% for predicting no change", "least_change_taken_as_resolved": "26%"}, "refractive index": {"bar": "missed, with an error in a change of 4.1% among films, against a bar of 3.5% and 19% for predicting no change", "least_change_taken_as_resolved": "7%"}, "dielectric constant κ": {"bar": "missed, with an error in a change of 37% (45% among films), against a bar of 15% and 90% for predicting no change", "least_change_taken_as_resolved": "57%"}, "Tauc gap": {"bar": "missed, with an error in a change of 23%, against a bar of 9% and 39% for predicting no change", "least_change_taken_as_resolved": "26%"}, "mean bond length": {"bar": "missed, with an error in a change of 2.7% among films, against a bar of 2% and 22% for predicting no change", "least_change_taken_as_resolved": "4%"}, "mean coordination number": {"bar": "missed, with an error in a change of 13% (15% among films), against a bar of 10% and 69% for predicting no change", "least_change_taken_as_resolved": "17%"}}}, "density_g_per_cm3": {"mean": 8.799, "standard_error": 0.062, "cells": 6}, "youngs_modulus_gpa": {"mean": 146.419, "standard_error": 6.729, "cells": 6}, "refractive_index": {"mean": 2.057, "standard_error": 0.011, "cells": 4}, "static_dielectric_constant": {"mean": 18.899, "standard_error": 1.052, "cells": 4}, "tauc_gap_ev": {"mean": 5.634, "standard_error": 0.051, "cells": 4}, "mean_coordination": {"mean": 6.23, "standard_error": 0.047, "cells": 6}, "mean_bond_length_angstrom": {"mean": 2.122, "standard_error": 0.005, "cells": 6}, "formation_energy_ev_per_atom": {"mean": -3.67, "standard_error": 0.008, "cells": 6}, "reuss_lower_bound_on_youngs_modulus_gpa": 129.944, "neighbours": {"Hf": {"O": {"number": 6.309, "median_distance_angstrom": 2.102}}, "La": {"O": {"number": 8.1, "median_distance_angstrom": 2.552}}, "Mg": {"O": {"number": 5.071, "median_distance_angstrom": 2.032}}, "O": {"Hf": {"number": 2.809, "median_distance_angstrom": 2.102}, "La": {"number": 0.206, "median_distance_angstrom": 2.552}, "Mg": {"number": 0.361, "median_distance_angstrom": 2.032}}}, "spectrum": {"note": "Near and below the gap it includes the defect states that so fast a quench leaves.", "photon_energy_ev": [4.6, 5.1, 5.6, 6.1, 6.6, 7.1, 7.6, 8.1, 8.6], "epsilon_2": [0.0, 0.0, 0.038, 0.369, 1.413, 3.009, 4.398, 5.19, 5.351]}, "notes_on_the_results": {"remarks": ["HSE06's highest filled and lowest empty levels at Γ, which may be a defect's, lie 5.53, 5.35, 5.29, 5.55 eV apart in the cells. It puts the six levels on each side of the gap 1.11 eV further apart, on average, than r²SCAN does.", "Tauc's line is fitted to the cells' mean r²SCAN spectrum of independent electrons, raised by that much, where α is 30,000 to 200,000 cm⁻¹. α first reaches 10,000 cm⁻¹ at 5.75 eV and 100,000 cm⁻¹ at 6.40 eV.", "The cells' own indices are 2.069, 2.050, 2.030, 2.078, and those cells' mean density is 8.788 g/cm³."]}, "run_times": ["melt and quench on the learned potential PET-MAD-S 1.6 (with VASP's single points, to correct its pressure), 6 runs (100 to 102 atoms): 4,828 to 8,578 s each on 4 vCPUs (AMD EPYC).", "r²SCAN+rVV10 relaxation in VASP, 6 runs (100 to 102 atoms): 298 to 1,239 s each on 16 vCPUs (AMD EPYC, Intel Xeon).", "r²SCAN response to a field in VASP, 4 runs (100 to 102 atoms): 952 to 3,090 s each on 16 vCPUs (AMD EPYC, Intel Xeon).", "r²SCAN+rVV10 force constants in VASP, 4 runs (100 to 102 atoms): 606 to 1,863 s each on 16 vCPUs (AMD EPYC, Intel Xeon).", "r²SCAN+rVV10 elastic constants in VASP, 6 runs (100 to 102 atoms): 975 to 2,040 s each on 16 vCPUs (AMD EPYC, Intel Xeon).", "HSE06 levels in VASP, 4 runs (100 to 102 atoms): 390 to 455 s each on 16 vCPUs (AMD EPYC).", "r²SCAN optical spectrum in VASP, 4 runs (100 to 102 atoms): 601 to 1,026 s each on 16 vCPUs (AMD EPYC, Intel Xeon)."]}